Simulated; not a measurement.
{"formula": "CaCuCo2F8", "space_group": "Cmmm", "property": "phonon spectrum", "method": {"name": "harmonic phonons by finite displacements in r²SCAN+U", "program": "Our DFT code for the forces and phonopy 4.13 for the interpolation, with our own scripts for the force constants and sums", "known_error": "In our tests of r²SCAN, 11 of 136 crystals with a measured structure had an imaginary mode, and in 7 crystals whose lowest mode was at 20i to 73i cm⁻¹, VASP's lay within 9 cm⁻¹ of it."}, "notes": ["The force constants are from frozen waves at 6 distinct wavevectors, on a superlattice that is at least 9 Å across.", "The LO–TO splitting is from Born charges and ε∞ found by perturbation theory in our DFT code with PBEsol+U, on the crystal as relaxed in PBEsol+U, with a U of 3.32 eV on Co and 7 eV on Cu, so the longitudinal modes and the highest frequency are less sure than the rest.", "The optical frequencies at Γ are without the shift of the longitudinal modes.", "The zone's boundary is listed only where a wave doubles the cell.", "The dispersion's lines are in the reciprocal axes of the conventional cell, and run from Γ up to the wave that doubles the primitive cell. A point with * is interpolated, which is least sure for the lowest branches, and can make a real mode imaginary. At ζ = 0 the longitudinal modes have their shift for that direction. On a superlattice under 10 Å across, a low mode with * can be off by half or more, as one was in our test of HfVGe.", "A negative frequency is an imaginary one.", "Wavevectors q are in the reciprocal axes of the conventional cell.", "The remaining notes are on the crystal's structure and ground state.", "r²SCAN+U can choose the wrong magnetic order, or give one to a crystal that really has none."], "caution": "Some of these results are doubtful; see the notes after them.", "structure": {"cell": {"a": 6.746, "b": 7.016, "c": 6.429}, "sites": [["Ca", "2a", 0, 0, 0], ["Cu", "2d", 0, 0, 0.5], ["Co", "4l", 0, 0.5, 0.2607], ["F", "4i", 0, 0.3211, 0], ["F", "4j", 0, 0.3132, 0.5], ["F", "8o", 0.1975, 0, 0.2778]], "relaxed_in": "r²SCAN+U (U = 2.3 eV on Co)", "starting_structure": "a calculated one from the Alexandria database"}, "values": {"has_imaginary_modes": null, "most_imaginary_frequency_cm-1": null, "most_imaginary_at": null, "highest_frequency_cm-1": null, "optical_frequencies_at_gamma_cm-1": null, "highest_longitudinal_frequency_at_gamma_cm-1": null, "frequencies_at_zone_boundary_cm-1": null, "dispersion_cm-1": null, "density_of_states": null, "mean_frequency_cm-1": null, "zero_point_energy_meV_per_atom": null, "vibrational_entropy_J_per_K_mol_atoms": null, "isochoric_heat_capacity_J_per_K_mol_atoms": null}, "ground_state": {"method": "r²SCAN+U", "program": "our DFT code", "energy_above_hull_meV_per_atom": 60, "magnetic_order": "antiferromagnetic"}, "notes_on_the_results": {"notes": ["Those differ slightly, which adds to the error of any difference between the runs, and can by itself fail a check.", "There are imaginary modes at 6 of the 6 wavevectors that were calculated. The lowest calculated mode is 288i cm⁻¹ at q = (1/2, 1/2, 0). It has 90% of its kinetic energy on F, and moves the atoms mostly along a. F moves furthest. So the crystal, as calculated, would distort at 0 K. But the noise in the force constants is put at 0.64 eV/Å², far above the usual. With a Hubbard U that can mean that the slightest shifts rearrange the electrons, so that the forces aren't proportional to them. The size of that frequency then means little.", "The sums over the modes don't count as values, since they need every mode to be real. With every imaginary mode, which is 3.5% of all, taken as a real one of the same size, the sums over the zone give a mean frequency of 256 cm⁻¹, a zero-point energy of 47.6 meV per atom, and at 298 K an entropy of 25.5 and a heat capacity of 21.5 J/(K·mol of atoms).", "With a Hubbard U, so large an imaginary mode, beside unusually noisy force constants, may mean that the electrons' calculated state is itself unstable, or nearly so, to an order of charges or orbitals that its cell or symmetry leaves out. It then doesn't show that the real crystal distorts. So none of its frequencies counts as a value.", "The forces are those of its calculated antiferromagnetic order at 0 K.", "The remaining notes are on the crystal's structure and ground state.", "The crystal has moments on Cu, which has no U, and in our tests on such compounds the gap in r²SCAN+U was typically a third of HSE06's."]}, "run_times": {"this_property": ["Our DFT code, r²SCAN+U single point, 52 runs (spin-polarised): from 22 s (24 atoms, 128 k-points) to 19 min (48 atoms, 64 k-points) on 16 vCPUs (AMD EPYC), summing to 5.4 h.", "Our DFT code, r²SCAN+U single point, with its SCF unconverged, 10 runs (48 atoms, 64 k-points, spin-polarised): 20 to 45 min each on 16 vCPUs (AMD EPYC), summing to 5.5 h.", "Our DFT code, r²SCAN+U single point, 5 runs (48 atoms, 64 k-points, spin-polarised): 25 to 42 min each on 32 vCPUs (AMD EPYC), summing to 2.9 h.", "Our DFT code, PBEsol+U single point, 4 runs (24 atoms, spin-polarised): from 11 s (16 k-points, light settings) to 18 s (32 k-points) on 4 vCPUs (AMD EPYC), summing to 57 s.", "Our DFT code, PBEsol+U single point (24 atoms, 128 k-points, spin-polarised): 14 s on 16 vCPUs (AMD EPYC).", "Our DFT code, PBEsol+U search for the lowest filling of the orbitals, 2 runs (24 atoms, spin-polarised, light settings): 10 s (16 k-points) and 1.9 min (12 k-points) on 4 vCPUs (AMD EPYC).", "Our DFT code, PBEsol+U relaxation (24 atoms, 32 k-points, spin-polarised, 5 steps): 11 s on 16 vCPUs (AMD EPYC).", "Our DFT code, PBEsol+U single point with band energies, 2 runs (24 atoms, 128 k-points, spin-polarised): 19 s (bands at 14 k-points) and 23 s (bands at 57 k-points) on 16 vCPUs (AMD EPYC).", "Our DFT code, PBEsol+U DFPT permittivity and Born charges with their ground state (24 atoms, 72 k-points, further k-points of its own for the field's response, spin-polarised): 2.7 min on 16 vCPUs (AMD EPYC).", "phonopy, phonon spectrum and thermal properties from given force constants (12 atoms): 4 s on 4 vCPUs (AMD EPYC).", "phonopy, phonon density of states from given force constants (12 atoms): 2 s on 4 vCPUs (AMD EPYC).", "phonopy, phonon dispersion from given force constants (12 atoms): 1 s on 4 vCPUs (AMD EPYC).", "Together these used 267 vCPU-hours."]}}